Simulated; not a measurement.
{"formula": "CrBe2", "space_group": "P6_3/mmc", "property": "lattice thermal conductivity", "of": {"temperature_K": 600}, "method": {"name": "the phonons' Boltzmann equation with three-phonon, four-phonon and isotope scattering but none by spins, and wave-like tunnelling between branches, on forces from r²SCAN", "program": "The DFT code, phono3py 4.13 and FourPhonon 1.3, with our own scripts for the force constants", "known_error": "In our test of r²SCAN near 300 K on 44 crystals that are bonded in three dimensions, it lay typically 13% above single crystals' measured values and 50% above polycrystals', and one in ten was off by a factor of 2. None of those was a metal or a magnet, or held hydrogen."}, "notes": ["The conductivity is a mean over directions, for the perfect lattice as it is at 0 K, whether or not that survives to this temperature.", "The force constants were fitted to the forces in 62 randomly displaced supercells, with Born charges found by perturbation theory with PBEsol+U, on the crystal as relaxed in that, with a U of 2.8 eV on Cr.", "The forces are those of the antiferromagnetic state that was calculated, at 0 K. Heat that the spins carry is left out, and so is their scattering of phonons. That scattering would lower the lattice's part, above all where the spins are disordered. In our test at 300 K, MnF₂, MnO and MnTe, and NiO and Fe₂O₃ with a U, came out at 0.7 to 1.4 times their measured conductivities, but Cr₂O₃ at 3.4 times.", "The strongest bonds set the cubic forces' share, which says little of a loosely held atom.", "The carriers' medians are weighted by the heat that each mode carries, and that of the free path needn't be the product of the other two. These medians follow whichever modes still carry the heat, so more scattering can raise them.", "Branches are counted from the lowest at each wavevector.", "The phonons' mesh has 847 wavevectors, and a listed mode's share of the heat is that of all its equivalent wavevectors together. The modes nearest Γ also stand for the longer waves that the mesh misses, so their shares, and those of the lowest frequencies, depend on the mesh.", "Tunnelling between branches is in the conductivity, and is left out of the shares of the heat and of the medians.", "The grains' walls are taken to scatter every phonon. The values by axis within one grain include tunnelling.", "An element's sites are numbered in the order in which the structure lists them.", "The heat capacity and the diffusivity too are the vibrations' alone.", "Wavevectors q are in the reciprocal axes of the conventional cell.", "The remaining notes are on the crystal's structure and ground state.", "A real form can lie above another if it is made at high pressure or temperature. DFT can also misrank two forms, as r²SCAN puts rutile above anatase, and hcp Co above bcc.", "r²SCAN puts the magnetic metals Cr, Fe and Co too low in energy beside many of their compounds, so one that has been made can seem unstable, most of all where that element is among its competing phases.", "In an intermetallic compound, boride, carbide or silicide of a transition metal, the gap in r²SCAN can be too wide as well as too narrow.", "r²SCAN can choose the wrong magnetic order, or give one to a crystal that really has none."], "caution": "The crystal's structure or ground state is in some doubt; see the notes after the results.", "structure": {"cell": {"a": 4.307, "c": 7.08}, "sites": [["Cr", "4f", "1/3", "2/3", 0.0646], ["Be", "2a", 0, 0, 0], ["Be", "6h", 0.8318, 0.6636, 0.25]], "relaxed_in": "r²SCAN", "starting_structure": "a calculated one from the Materials Project"}, "values": {"conductivity_W_per_m_K": 18, "conductivity_by_axis_W_per_m_K": {"a": 17, "b": 17, "c": 20}, "isotopically_pure_conductivity_W_per_m_K": 18, "conductivity_in_100_nm_grains_W_per_m_K": 12, "conductivity_by_axis_within_one_100_nm_grain_W_per_m_K": {"a": 11, "b": 11, "c": 14}, "frequency_below_which_heat_is_carried_in_100_nm_grains_cm-1": {"50%": 169, "90%": 493}, "percent_of_heat_by_the_lowest_three_branches_in_100_nm_grains": 68, "lattice_thermal_diffusivity_mm2_per_s": 4.6, "isochoric_heat_capacity_MJ_per_m3_K": 3.94, "heat_carriers": {"median_free_path_nm": 41, "median_speed_km_per_s": 5.4, "median_lifetime_ps": 7.5, "percent_of_heat_capacity_that_carries_half_the_heat": 1.0}, "frequency_below_which_heat_is_carried_cm-1": {"50%": 135, "90%": 431}, "percent_of_heat_by_frequency_cm-1": {"0 to 100": 34, "100 to 200": 43, "200 to 300": 10, "300 to 400": 1, "400 to 500": 5, "500 to 600": 4, "over 600": 2}, "percent_of_heat_by_branch": {"1": 24, "2": 26, "3": 28, "4": 3, "5": 4, "6": 1, "7 to 36": 14}, "modes_that_carry_the_most_heat": [{"branch": 3, "at": "q = (1/11, 0, 1/7)", "equivalent_wavevectors": 12, "frequency_cm-1": 95, "speed_km_per_s": 8.4, "lifetime_ps": 17, "percent_of_heat": 5.5}, {"branch": 3, "at": "q = (1/11, 0, 0)", "equivalent_wavevectors": 6, "frequency_cm-1": 73, "speed_km_per_s": 8.6, "lifetime_ps": 22, "percent_of_heat": 4.5}, {"branch": 2, "at": "q = (1/11, 0, 0)", "equivalent_wavevectors": 6, "frequency_cm-1": 52, "speed_km_per_s": 6.3, "lifetime_ps": 30, "percent_of_heat": 3.3}, {"branch": 1, "at": "q = (1/11, 0, 1/7)", "equivalent_wavevectors": 12, "frequency_cm-1": 65, "speed_km_per_s": 6.0, "lifetime_ps": 20, "percent_of_heat": 3.2}, {"branch": 2, "at": "q = (1/11, 0, 1/7)", "equivalent_wavevectors": 12, "frequency_cm-1": 67, "speed_km_per_s": 6.1, "lifetime_ps": 18, "percent_of_heat": 3.1}, {"branch": 1, "at": "q = (1/11, 0, 0)", "equivalent_wavevectors": 6, "frequency_cm-1": 52, "speed_km_per_s": 6.2, "lifetime_ps": 27, "percent_of_heat": 2.9}, {"branch": 3, "at": "q = (1/11, 0, 2/7)", "equivalent_wavevectors": 12, "frequency_cm-1": 135, "speed_km_per_s": 7.5, "lifetime_ps": 11, "percent_of_heat": 2.2}, {"branch": 3, "at": "q = (1/11, 1/11, 1/7)", "equivalent_wavevectors": 12, "frequency_cm-1": 134, "speed_km_per_s": 7.5, "lifetime_ps": 10, "percent_of_heat": 2.1}], "heat_capacity_weighted_anharmonic_linewidth_percent_of_frequency": 0.9, "cubic_forces_at_classical_thermal_displacements_percent_of_harmonic": 16, "four_phonon_percent_of_heat_carrying_phonons_scattering": 4, "tunnelling_percent_of_conductivity": 2}, "ground_state": {"method": "r²SCAN", "program": "dft", "energy_above_hull_meV_per_atom": 12, "magnetic_order": "antiferromagnetic"}, "notes_on_the_results": {"notes": ["The conductivity would be 4% higher without four-phonon scattering, and 1% higher in the relaxation-time approximation.", "Our own correction for the longest sound waves, which phono3py's mesh samples poorly, gives 11% of the conductivity.", "By the fitted force constants, the lowest optical mode at Γ is 214 cm⁻¹, moving the atoms mostly perpendicular to c, with 97% of its kinetic energy on Cr; and the lowest mode of the waves that double the cell, at A, is 141 cm⁻¹, moving the atoms mostly perpendicular to c, with 82% of its kinetic energy on Cr and 18% on Be (13% on Be2). A mode can be low because its atoms are heavy, so these shares needn't show which atom is held most loosely.", "A separate calculation of its harmonic spectrum, by frozen waves, found no imaginary mode at its own wavevectors.", "The remaining notes are on the crystal's structure and ground state.", "The crystal lies 12 meV per atom above another structure of this formula, one from our own calculations in space group Fd-3m."]}, "run_times": {"this_property": ["Drawing of randomly displaced supercells: 1 s on 4 vCPUs (Intel Xeon).", "r²SCAN single point, 66 runs (spin-polarised): from 9 s (36 atoms, 16 k-points) to 47 s (60 atoms, 48 k-points) on 16 vCPUs, summing to 18 min.", "PBEsol+U single point, 3 runs (12 atoms, spin-polarised): from 8 s (108 k-points) to 18 s (600 k-points) on 4 vCPUs (AMD EPYC), summing to 39 s.", "PBEsol+U relaxation (12 atoms, 196 k-points, spin-polarised, 7 steps): 21 s on 4 vCPUs (AMD EPYC).", "PBEsol+U single point with band energies, 3 runs (12 atoms, 405 k-points, spin-polarised): from 15 s (bands at 21 k-points) to 28 s (bands at 97 k-points) on 4 vCPUs (AMD EPYC), summing to 59 s.", "PBEsol+U DFPT permittivity and Born charges with their ground state (12 atoms, 245 k-points, further k-points of its own for the field's response, spin-polarised): 39 s on 16 vCPUs (AMD EPYC).", "phono3py and FourPhonon, phonon Boltzmann transport with three-phonon scattering and randomly sampled four-phonon processes, after a fit of force constants to given forces (12 atoms, 847 three-phonon q-points): 2.6 min on 16 vCPUs (AMD EPYC).", "Together these used 5.7 vCPU-hours."]}}